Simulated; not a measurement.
{"formula": "RbNaZn2P2", "space_group": "P-3m1", "property": "point defect", "of": {"defect": "Na vacancy"}, "method": {"name": "HSE06 supercell at one k-point, with the atoms held where r²SCAN left them after a search in PBEsol, and corrected for its size", "program": "VASP 6.6.1, with our DFT code for the band gap and the permittivities, and pydefect 0.10.1 for the correction"}, "notes": ["Charges from +1 to −1 were calculated, in a supercell of 54 atoms whose images lie 11.9 Å apart. There, at one mean-value k-point, away from Γ, VASP relaxed five defect structures with PBEsol, and then, with r²SCAN, the best at each charge that the defect held. A relaxation stops, often at its first step in the second functional, once it is predicted to gain under 4 meV more in the first or 8 meV in the second, and that gain is counted. One that runs out of steps may have up to 50 meV left. The size correction (after Kumagai and Oba) uses a static permittivity of 8.8 to 13.1 by axis.", "A shallow level's depth isn't the hybrid's own, since the model takes its mass and permittivity from the study in r²SCAN.", "The remaining notes are on the crystal's structure and ground state.", "The gap in r²SCAN is typically 20 to 30% too narrow, by our tests."], "caution": "Some of these results are doubtful; see the notes after them.", "values": {"host_band_gap_eV": 1.61, "stable_charges": [0, -1], "transition_levels": [{"charges": "0/-1", "above_valence_band_eV": 0.04, "below_conduction_band_eV": 1.57, "kind": "shallow acceptor"}]}, "structure": {"cell": {"a": 4.046, "c": 9.678}, "sites": [["Rb", "1a", 0, 0, 0], ["Na", "1b", 0, 0, 0.5], ["Zn", "2d", "1/3", "2/3", 0.2854], ["P", "2d", "1/3", "2/3", 0.7206]], "relaxed_in": "r²SCAN", "starting_structure": "a calculated one from the Open Quantum Materials Database"}, "ground_state": {"method": "r²SCAN", "program": "our DFT code", "energy_above_hull_meV_per_atom": 0, "magnetic_order": "none"}, "notes_on_the_results": {"notes": ["VASP then ran HSE06 on two of the defect's structures and on the perfect cell, with the atoms held. Those are the states that were stable in r²SCAN or might become so, and the hybrid hasn't tested any other charge. The valence-band top is the perfect cell's highest level, moved by r²SCAN's step from its k-point to the true top, and the gap of 1.6 eV is HSE06's by our DFT code.", "As the Fermi level rises through the gap, the defect's charge goes from 0 to −1. (0/−1) is shallow: no deeper state of its hole was found, and a hydrogen-like model with a calculated band mass of 0.43 free-electron masses binds it by roughly 0.045 eV. No positive state was found to be stable in the gap.", "Counting from the valence-band top, the study from r²SCAN's energies, in the same gap, has (0/−1) shallow, about 0.045 eV from the valence-band top by a hydrogen-like model.", "At a charge of −1, its 6 nearest Zn (at first 3.13 Å away) move about 0.05 Å inwards, and its 6 nearest P (at first 3.16 Å away) move about 0.05 Å outwards.", "In HSE06 some of the charge is in a band at a charge of 0, so that state is left out.", "These further numbers aren't settled. A state at a charge of 0 isn't counted, since some of the charge is in a band. If it is counted, then by HSE06's own states, at 0 and −1, (0/−1) lies 0.15 eV inside the valence band. The energy of so spread a hole depends on the cell. At its one k-point, the perfect crystal's highest filled level lies 0.45 eV below the valence-band top, and the hole gains up to 0.11 eV by exchange with itself."], "on_the_method": {"known_error": "This sort of defect wasn't checked systematically, but donors' levels deeper than 0.1 eV were 0.3 eV from measured ones on average, and anion vacancies' 0.5 eV."}}, "run_times": {"this_property": ["Our DFT code, r²SCAN single point (6 atoms, 72 k-points): 6 s on 4 vCPUs (Intel Xeon).", "Our DFT code, HSE06 single point with band energies (6 atoms, 144 k-points, bands at 4 k-points): 75 s on 16 vCPUs (Intel Xeon).", "Our DFT code, r²SCAN single point with band energies (6 atoms, 144 k-points, bands at 4 k-points): 6 s on 4 vCPUs (Intel Xeon).", "Our DFT code, r²SCAN DFPT Γ-point phonons, permittivity and Born charges with their ground state (6 atoms, 243 k-points, 576-point k-mesh for the density and further k-points of its own for the field's response): 56 s on 16 vCPUs (Intel Xeon).", "pydefect, finite-size charge corrections, 6 runs: 1 to 3 s each on 4 vCPUs (AMD EPYC), summing to 11 s.", "Its runs, timed or not, include those on the perfect crystal, and the semilocal search for the defect's structures."]}}